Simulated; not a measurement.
{"formula": "BaSn2O3", "space_group": "Cmcm", "property": "lattice thermal conductivity", "of": {"temperature_K": 300}, "method": {"name": "the phonons' Boltzmann equation with three-phonon, four-phonon and isotope scattering, and wave-like tunnelling between branches, on forces from r²SCAN", "program": "The DFT code, phono3py 4.13 and FourPhonon 1.3, with our own scripts for the force constants", "known_error": "In our test of r²SCAN near 300 K on 7 crystals with such strongly damped phonons, it was typically a factor of 1.4 from the measured value, and mostly too low."}, "notes": ["The crystal is taken as perfectly ordered, and any mixing of its elements on one kind of site, as in a solid solution, would usually lower the conductivity, and greatly if their masses differ widely.", "The conductivity is a mean over directions, for the perfect lattice as it is at 0 K, whether or not that survives to this temperature.", "The force constants were fitted to the forces in 118 randomly displaced supercells, with Born charges found by perturbation theory with r²SCAN.", "The strongest bonds set the cubic forces' share, which says little of a loosely held atom.", "The carriers' medians are weighted by the heat that each mode carries, and that of the free path needn't be the product of the other two. These medians follow whichever modes still carry the heat, so more scattering can raise them.", "The carriers' speed along a direction is only its part that way, and the figures that name no direction are of the mean.", "Branches are counted from the lowest at each wavevector.", "The phonons' mesh has 630 wavevectors, and a listed mode's share of the heat is that of all its equivalent wavevectors together. The modes nearest Γ also stand for the longer waves that the mesh misses, so their shares, and those of the lowest frequencies, depend on the mesh. The four-phonon rates are sampled at random, so the lifetime and share of a mode that is scattered mostly that way can be far off.", "Tunnelling between branches is in the conductivity, and is left out of the shares of the heat and of the medians.", "An element's sites are numbered in the order in which the structure lists them.", "Wavevectors q are in the reciprocal axes of the conventional cell. After ≡ comes the shortest equivalent one.", "The values leave out spin–orbit coupling."], "caution": "Some of these results are doubtful; see the notes after them.", "structure": {"cell": {"a": 6.272, "b": 9.735, "c": 8.184}, "sites": [["Ba", "4c", 0, -0.0011, 0.25], ["Sn", "8f", 0, 0.3369, 0.5047], ["O", "4c", 0, 0.7068, 0.25], ["O", "8e", 0.2829, 0, 0]], "relaxed_in": "r²SCAN", "starting_structure": "a calculated one from the Open Quantum Materials Database"}, "values": {"conductivity_W_per_m_K": 1.4, "conductivity_by_axis_W_per_m_K": {"a": 1.4, "b": 0.91, "c": 1.9}, "isotopically_pure_conductivity_W_per_m_K": 1.4, "conductivity_in_100_nm_grains_W_per_m_K": 1.2, "conductivity_by_axis_within_one_100_nm_grain_W_per_m_K": {"a": 1.2, "b": 0.79, "c": 1.6}, "frequency_below_which_heat_is_carried_in_100_nm_grains_cm-1": {"50%": 55, "90%": 438}, "percent_of_heat_by_the_lowest_three_branches_in_100_nm_grains": 47, "lattice_thermal_diffusivity_mm2_per_s": 0.8, "isochoric_heat_capacity_MJ_per_m3_K": 1.72, "heat_carriers": {"median_free_path_nm": 5.6, "median_speed_km_per_s": 1.8, "median_lifetime_ps": 4.1, "percent_of_heat_capacity_that_carries_half_the_heat": 2.6}, "heat_carriers_along_the_best_direction": {"median_speed_km_per_s": 1.7, "median_lifetime_ps": 3.8, "percent_of_heat_capacity_that_carries_half_the_heat": 1.7}, "heat_carriers_along_the_worst_direction": {"median_speed_km_per_s": 1.4, "median_lifetime_ps": 5.9, "percent_of_heat_capacity_that_carries_half_the_heat": 0.67}, "frequency_below_which_heat_is_carried_cm-1": {"50%": 46, "90%": 412}, "percent_of_heat_by_frequency_cm-1": {"0 to 50": 53, "50 to 100": 22, "100 to 150": 5, "150 to 200": 2, "200 to 250": 1, "250 to 300": 3, "300 to 350": 4, "350 to 400": 0, "400 to 450": 3, "450 to 500": 4, "over 500": 4}, "percent_of_heat_by_branch": {"1": 11, "2": 27, "3": 16, "4": 4, "5": 4, "6": 2, "7 to 36": 35}, "modes_that_carry_the_most_heat": [{"branch": 3, "at": "q = (0, 0, 1/7)", "equivalent_wavevectors": 2, "frequency_cm-1": 23, "speed_km_per_s": 3.8, "lifetime_ps": 36, "percent_of_heat": 3.9}, {"branch": 2, "at": "q = (1/9, 0, 0)", "equivalent_wavevectors": 2, "frequency_cm-1": 14, "speed_km_per_s": 2.4, "lifetime_ps": 53, "percent_of_heat": 2.3}, {"branch": 2, "at": "q = (0, 0, 1/7)", "equivalent_wavevectors": 2, "frequency_cm-1": 14, "speed_km_per_s": 2.4, "lifetime_ps": 48, "percent_of_heat": 2.1}, {"branch": 2, "at": "q = (0, 1/5, 0)", "equivalent_wavevectors": 2, "frequency_cm-1": 12, "speed_km_per_s": 1.8, "lifetime_ps": 61, "percent_of_heat": 1.8}, {"branch": 3, "at": "q = (1/9, 0, 1/7)", "equivalent_wavevectors": 4, "frequency_cm-1": 33, "speed_km_per_s": 3.6, "lifetime_ps": 9.7, "percent_of_heat": 1.7}, {"branch": 3, "at": "q = (0, 1/5, 1/7)", "equivalent_wavevectors": 4, "frequency_cm-1": 30, "speed_km_per_s": 3.1, "lifetime_ps": 11, "percent_of_heat": 1.6}, {"branch": 1, "at": "q = (0, 0, 1/7)", "equivalent_wavevectors": 2, "frequency_cm-1": 11, "speed_km_per_s": 1.8, "lifetime_ps": 60, "percent_of_heat": 1.4}, {"branch": 2, "at": "q = (0, 1/5, 1/7)", "equivalent_wavevectors": 4, "frequency_cm-1": 21, "speed_km_per_s": 2.3, "lifetime_ps": 17, "percent_of_heat": 1.3}], "heat_capacity_weighted_anharmonic_linewidth_percent_of_frequency": 6.0, "cubic_forces_at_classical_thermal_displacements_percent_of_harmonic": 21, "four_phonon_percent_of_heat_carrying_phonons_scattering": 19, "tunnelling_percent_of_conductivity": 15}, "ground_state": {"method": "r²SCAN", "program": "dft", "energy_above_hull_meV_per_atom": 88, "magnetic_order": "none"}, "notes_on_the_results": {"notes": ["The conductivity would be 27% higher without four-phonon scattering, and 1% lower in the relaxation-time approximation.", "Our own correction for the longest sound waves, which phono3py's mesh samples poorly, gives 9% of the conductivity.", "The grains' walls are taken to scatter every phonon. The conductivity in grains includes 0.20 W/(m K) of tunnelling, which was calculated again with the walls' scattering added to the modes' widths. The values by axis within one grain include tunnelling.", "Tunnelling isn't calculated again for the mean values without four-phonon scattering and with one isotope of each element, but is held at 0.20 W/(m K).", "By the fitted force constants, the lowest optical mode at Γ is 46 cm⁻¹, moving the atoms mostly along b, with 81% of its kinetic energy on Sn and 15% on O (14% on O2); and the lowest mode of the waves that double the cell, at the zone-boundary point q = (1, 0, 0) ≡ (0, 1, 0), is 16 cm⁻¹, moving the atoms mostly along a, with 52% of its kinetic energy on Ba and 40% on O (31% on O1). Under 40 cm⁻¹ the fit can be off by tens of cm⁻¹, and can hide a weak instability. A mode can be low because its atoms are heavy, so these shares needn't show which atom is held most loosely.", "At 300 K its phonons are strongly damped. Heat then also shifts their frequencies, which is left out, and can change the value by a third or more.", "A separate calculation of its harmonic spectrum, by frozen waves, found no imaginary mode at its own wavevectors.", "The remaining notes are on the crystal's structure and ground state.", "Another structure of this formula, one from OQMD in space group C2/c, lies 5 meV per atom below the crystal.", "At its size, the gap in r²SCAN is typically 20 to 40% too narrow, by our tests, and can be under half the real one."]}, "run_times": {"this_property": ["Drawing of randomly displaced supercells: 4 s on 4 vCPUs (Intel Xeon).", "r²SCAN single point, 110 runs: from 8 s (48 atoms, 6 k-points) to 32 s (60 atoms, 18 k-points) on 16 vCPUs (AMD EPYC), summing to 25 min.", "r²SCAN single point, 12 runs (36 atoms): from 16 s to 27 s (both of those: 2×2×2 k-mesh) on 4 vCPUs (AMD EPYC), summing to 4.2 min.", "r²SCAN DFPT permittivity and Born charges with their ground state (12 atoms, 96 k-points, 700-point k-mesh for the density and further k-points of its own for the field's response): 1.8 min on 16 vCPUs (AMD EPYC).", "phono3py and FourPhonon, phonon Boltzmann transport with three-phonon scattering and randomly sampled four-phonon processes, after a fit of force constants to given forces (12 atoms, 630 three-phonon q-points): 3.2 min on 16 vCPUs (Intel Xeon).", "Together these used 8.4 vCPU-hours."]}}